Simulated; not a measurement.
{"material": "amorphous CaO on Si₃Ge", "family": "amorphous insulators on silicon, germanium and other cubic channels", "design": {"channel": "Si3Ge", "host": "Ca", "guest": null, "share": 0.1, "nitrogen": 0}, "what": "one periodic stack of amorphous CaO and Si₃Ge(001), with two interfaces", "formula": "Ca63Ge24O79Si64", "method": "A stack is periodic, with two abrupt interfaces on Si₃Ge(001), and has no native oxide, interlayer, hydrogen or fixed charge. The insulator has just enough extra anions to take the electrons of the faces' cut bonds. The channel is an unstrained, ordered cell of eight atoms, and not a random alloy. The insulator was melted and quenched between the faces by the learned potential PET-MAD, with every mass set to 25 u, under restraints that keep the channel whole, its back bonds free of anions, the anions apart and the film unpolarised. Then r²SCAN relaxed it for up to about eight steps at one k-point, with the channel's inner planes held, and lined up the two sides by the potentials at their atoms. The insulator's edges are medians over 6 cells of the glass alone, which PET-MAD quenched and r²SCAN relaxed. They are from PBE0 with 1/ε∞ of exact exchange, in one snapshot of PET-MAD's zero-point and 300 K vibrations. The channel's edges are HSE06's at r²SCAN's lattice, with the valence edge raised as spin–orbit coupling raises r²SCAN's. The code is our DFT code, but for the channel's lattice and spin–orbit shift and the glass's ε∞, which are VASP's.", "check_against_measurements": {"summary": "This method failed its check, against internal photoemission from one group on 12 channels and photoemission from seven groups on silicon. Between channels, a change in the insulator's conduction edge over the channel's valence edge was 0.68 eV off (root mean square), where 0.5 was allowed and predicting no change gives 0.70. A change of insulator was 0.69 eV off for electrons, against 0.64, and 0.87 for holes, against 0.92. Without silica, both were about twice as far off as predicting no change. Against internal photoemission, the conduction edges of insulators other than silica lay 0.5 eV too low on silicon, on average, and 0.5 eV too high on germanium. Barriers for holes were 0.7 eV too high on average, and Al₂O₃'s and HfO₂'s on silicon 0.9 to 2.3 eV too high. Nine of the alloy channels weren't compared, SiGe among them. The channel's gap, which the barrier for electrons subtracts, is unchecked, as are the density, the permittivity and the bonds.", "properties": {}}, "caveats": ["The potential feels no long-range field, and it sets where the ions near the interface end up, and so the interface's dipole. Melting eight pairs again in r²SCAN moved their mean barriers by up to 0.7 eV, and the standard errors leave that out.", "A stack has a gap if r²SCAN gives it over 0.3 eV at its one k-point. The others are averaged in, and the mean is unsound if they are the majority.", "By our own rule, a cell is partly crystallised if its cations' strongest Bragg peak is over half a perfect crystal's. Glassy ones have 0.15 to 0.4 of it, and some lie between.", "The hybrid's gaps of these glasses can miss those of real films by about 2 eV either way. Silica's is 9.9 eV against a measured 8.9 (Afanas'ev and Stesmans, 2000)."], "this_stack": {"electron_barrier_ev": 1.596, "hole_barrier_ev": 2.257, "r2scan_gap_at_one_k_point_ev": 1.088}, "mean_of_all_stacks": {"electron_barrier_ev": 1.379, "hole_barrier_ev": 2.473, "percent_with_a_gap": 90.0}, "partly_crystallised": false, "strongest_bragg_peak_of_the_cations": 0.339, "mean_atom_of_the_channel_faces": {"bonds_to_insulator_anions": 2.062, "bonds_to_insulator_cations": 0.0, "bonds_along_the_face": 0.0, "share_with_under_four_bonds": 0.0}, "largest_force_left_ev_angstrom": 0.055, "quench_ps": 13.8, "structure_from_learned_potential": {"lattice_angstrom": [[10.99, 0.0, 0.0], [0.0, 10.99, 0.0], [0.0, 0.0, 36.597]], "sites_fractional": [["Si", 0.0255, 0.02, 0.3784], ["Si", 0.2304, 0.2244, 0.3763], ["Si", 0.9821, 0.4779, 0.3758], ["Si", 0.2743, 0.7734, 0.3768], ["Si", 0.4747, 0.983, 0.3757], ["Si", 0.7728, 0.2787, 0.3742], ["Si", 0.5323, 0.5186, 0.3718], ["Si", 0.7303, 0.7261, 0.3792], ["Ge", 0.1221, 0.3679, 0.3388], ["Si", 0.3752, 0.1263, 0.3384], ["Ge", 0.1239, 0.8732, 0.3398], ["Si", 0.3815, 0.6303, 0.3389], ["Ge", 0.632, 0.3752, 0.335], ["Si", 0.8829, 0.1289, 0.3404], ["Ge", 0.6225, 0.8701, 0.3406], ["Si", 0.8771, 0.6271, 0.3403], ["Si", 0.9991, 0.248, 0.2997], ["Ge", 0.2499, 0.0007, 0.3002], ["Si", 0.999, 0.7495, 0.3015], ["Ge", 0.2519, 0.5012, 0.3016], ["Si", 0.4991, 0.2493, 0.3004], ["Ge", 0.7523, 0.0011, 0.3024], ["Si", 0.5011, 0.751, 0.2999], ["Ge", 0.7568, 0.5062, 0.299], ["Si", 0.1236, 0.1264, 0.2628], ["Si", 0.3764, 0.3736, 0.2628], ["Si", 0.1236, 0.6264, 0.2628], ["Si", 0.3764, 0.8736, 0.2628], ["Si", 0.6236, 0.1264, 0.2628], ["Si", 0.8764, 0.3736, 0.2628], ["Si", 0.6236, 0.6264, 0.2628], ["Si", 0.8764, 0.8736, 0.2628], ["Si", 0.9986, 0.0014, 0.2261], ["Si", 0.2514, 0.2486, 0.2261], ["Si", 0.9986, 0.5014, 0.2261], ["Si", 0.2514, 0.7486, 0.2261], ["Si", 0.4986, 0.0014, 0.2261], ["Si", 0.7514, 0.2486, 0.2261], ["Si", 0.4986, 0.5014, 0.2261], ["Si", 0.7514, 0.7486, 0.2261], ["Ge", 0.1236, 0.3736, 0.1885], ["Si", 0.3764, 0.1264, 0.1885], ["Ge", 0.1236, 0.8736, 0.1885], ["Si", 0.3764, 0.6264, 0.1885], ["Ge", 0.6236, 0.3736, 0.1885], ["Si", 0.8764, 0.1264, 0.1885], ["Ge", 0.6236, 0.8736, 0.1885], ["Si", 0.8764, 0.6264, 0.1885], ["Si", 0.9986, 0.2486, 0.1501], ["Ge", 0.2514, 0.0014, 0.1501], ["Si", 0.9986, 0.7486, 0.1501], ["Ge", 0.2514, 0.5014, 0.1501], ["Si", 0.4986, 0.2486, 0.1501], ["Ge", 0.7514, 0.0014, 0.1501], ["Si", 0.4986, 0.7486, 0.1501], ["Ge", 0.7514, 0.5014, 0.1501], ["Si", 0.1236, 0.1264, 0.1126], ["Si", 0.3764, 0.3736, 0.1126], ["Si", 0.1236, 0.6264, 0.1126], ["Si", 0.3764, 0.8736, 0.1126], ["Si", 0.6236, 0.1264, 0.1126], ["Si", 0.8764, 0.3736, 0.1126], ["Si", 0.6236, 0.6264, 0.1126], ["Si", 0.8764, 0.8736, 0.1126], ["Si", 0.9967, 0.0029, 0.0755], ["Si", 0.2591, 0.246, 0.074], ["Si", 0.0005, 0.4968, 0.0766], ["Si", 0.2533, 0.7493, 0.0759], ["Si", 0.4982, 0.0055, 0.0732], ["Si", 0.7487, 0.2555, 0.075], ["Si", 0.5016, 0.4973, 0.076], ["Si", 0.7501, 0.7539, 0.076], ["Ge", 0.1272, 0.371, 0.038], ["Si", 0.392, 0.1387, 0.0313], ["Ge", 0.1266, 0.8769, 0.0391], ["Si", 0.3829, 0.6273, 0.0389], ["Ge", 0.606, 0.3614, 0.0356], ["Si", 0.8802, 0.1357, 0.0374], ["Ge", 0.6238, 0.8762, 0.0355], ["Si", 0.879, 0.6277, 0.0419], ["Si", 0.0274, 0.2323, 0.9982], ["Ge", 0.2423, 0.0107, 0.9982], ["Si", 0.021, 0.7278, 0.005], ["Ge", 0.2444, 0.5133, 0.0001], ["Si", 0.5121, 0.2147, 0.9757], ["Ge", 0.7464, 0.0202, 0.9977], ["Si", 0.5129, 0.7335, 0.9988], ["Ge", 0.7273, 0.5247, 0.0054], ["O", 0.2457, 0.2717, 0.7964], ["Ca", 0.846, 0.7208, 0.706], ["Ca", 0.247, 0.7014, 0.479], ["O", 0.5838, 0.3578, 0.4822], ["O", 0.3726, 0.8801, 0.3871], ["Ca", 0.4582, 0.9572, 0.9188], ["Ca", 0.4588, 0.3006, 0.7743], ["Ca", 0.2523, 0.7427, 0.9378], ["Ca", 0.1677, 0.9918, 0.8721], ["O", 0.4776, 0.449, 0.4068], ["O", 0.0339, 0.0415, 0.6642], ["O", 0.5034, 0.9946, 0.6599], ["O", 0.8251, 0.5338, 0.563], ["Ca", 0.0646, 0.8423, 0.5313], ["O", 0.4223, 0.1519, 0.9459], ["Ca", 0.6986, 0.7333, 0.8602], ["Ca", 0.2386, 0.8125, 0.7155], ["Ca", 0.7956, 0.2872, 0.4675], ["Ca", 0.5276, 0.6526, 0.7555], ["O", 0.4418, 0.7865, 0.7188], ["O", 0.4543, 0.7395, 0.6004], ["O", 0.8502, 0.6667, 0.9004], ["Ca", 0.1932, 0.1751, 0.4669], ["O", 0.1178, 0.8139, 0.8992], ["Ca", 0.3731, 0.3507, 0.5135], ["Ca", 0.9744, 0.5576, 0.9428], ["O", 0.8828, 0.7431, 0.8164], ["O", 0.7313, 0.6415, 0.7491], ["O", 0.0349, 0.7901, 0.7224], ["Ca", 0.9133, 0.1662, 0.6351], ["O", 0.3036, 0.0371, 0.5878], ["O", 0.0526, 0.5256, 0.4119], ["Ca", 0.0144, 0.6869, 0.8645], ["O", 0.778, 0.2686, 0.8999], ["O", 0.3656, 0.9657, 0.8642], ["Ca", 0.3532, 0.1984, 0.8503], ["O", 0.8146, 0.9834, 0.9554], ["O", 0.4104, 0.5005, 0.7725], ["O", 0.2229, 0.7168, 0.4145], ["Ca", 0.9755, 0.9928, 0.7237], ["O", 0.4019, 0.3856, 0.8684], ["Ca", 0.5354, 0.9772, 0.8277], ["Ca", 0.9386, 0.3605, 0.5449], ["Ca", 0.0011, 0.7393, 0.4247], ["Ca", 0.3499, 0.0015, 0.524], ["O", 0.0167, 0.4925, 0.768], ["O", 0.7441, 0.0759, 0.6156], ["O", 0.9947, 0.2277, 0.4597], ["Ca", 0.8219, 0.067, 0.5602], ["O", 0.6271, 0.5336, 0.8802], ["O", 0.3524, 0.6532, 0.892], ["Ca", 0.0474, 0.7024, 0.7818], ["O", 0.7841, 0.7861, 0.4159], ["O", 0.9601, 0.0407, 0.8812], ["O", 0.303, 0.8033, 0.5279], ["O", 0.1883, 0.2003, 0.8869], ["O", 0.5536, 0.3422, 0.9567], ["Ca", 0.035, 0.841, 0.6483], ["O", 0.3916, 0.1647, 0.4838], ["Ca", 0.9555, 0.0428, 0.4754], ["O", 0.9804, 0.1925, 0.581], ["Ca", 0.6604, 0.4014, 0.5451], ["O", 0.8719, 0.3833, 0.3872], ["O", 0.6334, 0.676, 0.5016], ["Ca", 0.4882, 0.5574, 0.9257], ["O", 0.9881, 0.2949, 0.9602], ["O", 0.7986, 0.4888, 0.9637], ["O", 0.8839, 0.4524, 0.4898], ["O", 0.7779, 0.9167, 0.7205], ["Ca", 0.3083, 0.7716, 0.8422], ["Ca", 0.2203, 0.4751, 0.7845], ["O", 0.1271, 0.6331, 0.9868], ["O", 0.5559, 0.753, 0.8117], ["Ca", 0.2539, 0.0374, 0.6577], ["O", 0.0306, 0.4743, 0.8918], ["Ca", 0.8441, 0.6326, 0.5082], ["Ca", 0.45, 0.7945, 0.6568], ["Ca", 0.2311, 0.4925, 0.8772], ["Ca", 0.6936, 0.877, 0.4975], ["O", 0.1814, 0.6146, 0.8268], ["O", 0.4559, 0.0903, 0.7795], ["Ca", 0.0141, 0.9439, 0.9367], ["Ca", 0.7227, 0.2125, 0.8219], ["O", 0.0571, 0.7862, 0.5897], ["Ca", 0.501, 0.7584, 0.545], ["O", 0.1338, 0.0284, 0.5093], ["O", 0.2448, 0.8357, 0.6548], ["O", 0.8332, 0.7801, 0.647], ["O", 0.448, 0.7778, 0.962], ["Ca", 0.5719, 0.3112, 0.8942], ["O", 0.1265, 0.1282, 0.9841], ["O", 0.1502, 0.8929, 0.8134], ["O", 0.243, 0.9473, 0.9539], ["O", 0.5335, 0.0416, 0.4115], ["O", 0.1369, 0.1144, 0.3895], ["O", 0.1672, 0.3198, 0.5174], ["Ca", 0.7353, 0.8309, 0.7788], ["Ca", 0.2777, 0.4996, 0.4135], ["O", 0.7454, 0.9954, 0.8207], ["O", 0.3372, 0.5237, 0.4711], ["O", 0.9699, 0.9625, 0.4155], ["Ca", 0.8188, 0.4637, 0.8784], ["Ca", 0.9889, 0.2548, 0.8848], ["O", 0.9511, 0.7705, 0.9688], ["Ca", 0.8139, 0.4958, 0.7844], ["O", 0.0409, 0.7103, 0.4825], ["Ca", 0.7495, 0.047, 0.8903], ["O", 0.5705, 0.1455, 0.8623], ["O", 0.277, 0.2856, 0.4141], ["Ca", 0.4722, 0.9894, 0.7245], ["O", 0.8875, 0.3352, 0.8293], ["Ca", 0.5172, 0.0826, 0.5978], ["Ca", 0.2663, 0.8173, 0.5924], ["O", 0.5051, 0.265, 0.558], ["Ca", 0.2439, 0.2574, 0.9403], ["O", 0.6287, 0.6192, 0.3905], ["Ca", 0.9489, 0.9688, 0.821], ["O", 0.7744, 0.2414, 0.531], ["Ca", 0.549, 0.5434, 0.4613], ["O", 0.2677, 0.0105, 0.7192], ["O", 0.6317, 0.3783, 0.7995], ["O", 0.6407, 0.8749, 0.9006], ["Ca", 0.7542, 0.774, 0.9428], ["O", 0.6387, 0.1321, 0.9783], ["Ca", 0.4922, 0.2447, 0.4321], ["Ca", 0.7402, 0.014, 0.414], ["O", 0.856, 0.8629, 0.5341], ["Ca", 0.8604, 0.7215, 0.5892], ["Ca", 0.777, 0.2887, 0.9587], ["Ca", 0.0606, 0.42, 0.4696], ["O", 0.2842, 0.4709, 0.9549], ["Ca", 0.5067, 0.5169, 0.8313], ["Ca", 0.2285, 0.0628, 0.7774], ["O", 0.7079, 0.2271, 0.4103], ["O", 0.0142, 0.0961, 0.7745], ["Ca", 0.7139, 0.9449, 0.6611], ["O", 0.6228, 0.6412, 0.9833], ["Ca", 0.1589, 0.1595, 0.5584], ["Ca", 0.5891, 0.1571, 0.5102], ["O", 0.5574, 0.967, 0.5368], ["O", 0.7509, 0.0525, 0.4722], ["Ca", 0.0312, 0.2899, 0.7896]]}, "structure_after_r2scan": {"lattice_angstrom": [[10.99, 0.0, 0.0], [0.0, 10.99, 0.0], [0.0, 0.0, 36.597]], "sites_fractional": [["Si", 0.0208, 0.0169, 0.3781], ["Si", 0.2247, 0.2208, 0.3766], ["Si", 0.9772, 0.4742, 0.3761], ["Si", 0.2709, 0.7702, 0.3771], ["Si", 0.4694, 0.9799, 0.3758], ["Si", 0.7693, 0.2749, 0.3752], ["Si", 0.5272, 0.5162, 0.3722], ["Si", 0.7255, 0.7234, 0.3787], ["Ge", 0.119, 0.3662, 0.339], ["Si", 0.3721, 0.1249, 0.3387], ["Ge", 0.1215, 0.8707, 0.3399], ["Si", 0.379, 0.6288, 0.339], ["Ge", 0.6283, 0.3722, 0.336], ["Si", 0.8801, 0.1278, 0.3406], ["Ge", 0.6191, 0.8691, 0.3405], ["Si", 0.8744, 0.6252, 0.3405], ["Si", 0.9971, 0.2461, 0.2996], ["Ge", 0.248, 0.9991, 0.3002], ["Si", 0.9971, 0.7474, 0.3013], ["Ge", 0.2503, 0.4996, 0.3016], ["Si", 0.4972, 0.2474, 0.3004], ["Ge", 0.7509, 0.0, 0.3022], ["Si", 0.4991, 0.7493, 0.2998], ["Ge", 0.7539, 0.5032, 0.2993], ["Si", 0.1236, 0.1264, 0.2628], ["Si", 0.3764, 0.3736, 0.2628], ["Si", 0.1236, 0.6264, 0.2628], ["Si", 0.3764, 0.8736, 0.2628], ["Si", 0.6236, 0.1264, 0.2628], ["Si", 0.8764, 0.3736, 0.2628], ["Si", 0.6236, 0.6264, 0.2628], ["Si", 0.8764, 0.8736, 0.2628], ["Si", 0.9986, 0.0014, 0.2261], ["Si", 0.2514, 0.2486, 0.2261], ["Si", 0.9986, 0.5014, 0.2261], ["Si", 0.2514, 0.7486, 0.2261], ["Si", 0.4986, 0.0014, 0.2261], ["Si", 0.7514, 0.2486, 0.2261], ["Si", 0.4986, 0.5014, 0.2261], ["Si", 0.7514, 0.7486, 0.2261], ["Ge", 0.1236, 0.3736, 0.1885], ["Si", 0.3764, 0.1264, 0.1885], ["Ge", 0.1236, 0.8736, 0.1885], ["Si", 0.3764, 0.6264, 0.1885], ["Ge", 0.6236, 0.3736, 0.1885], ["Si", 0.8764, 0.1264, 0.1885], ["Ge", 0.6236, 0.8736, 0.1885], ["Si", 0.8764, 0.6264, 0.1885], ["Si", 0.9986, 0.2486, 0.1501], ["Ge", 0.2514, 0.0014, 0.1501], ["Si", 0.9986, 0.7486, 0.1501], ["Ge", 0.2514, 0.5014, 0.1501], ["Si", 0.4986, 0.2486, 0.1501], ["Ge", 0.7514, 0.0014, 0.1501], ["Si", 0.4986, 0.7486, 0.1501], ["Ge", 0.7514, 0.5014, 0.1501], ["Si", 0.1236, 0.1264, 0.1126], ["Si", 0.3764, 0.3736, 0.1126], ["Si", 0.1236, 0.6264, 0.1126], ["Si", 0.3764, 0.8736, 0.1126], ["Si", 0.6236, 0.1264, 0.1126], ["Si", 0.8764, 0.3736, 0.1126], ["Si", 0.6236, 0.6264, 0.1126], ["Si", 0.8764, 0.8736, 0.1126], ["Si", 0.9964, 0.0018, 0.0758], ["Si", 0.2562, 0.2474, 0.0736], ["Si", 0.9994, 0.4963, 0.0768], ["Si", 0.2513, 0.7498, 0.0761], ["Si", 0.4974, 0.0052, 0.0734], ["Si", 0.7485, 0.2559, 0.0756], ["Si", 0.5013, 0.4972, 0.0764], ["Si", 0.7484, 0.7538, 0.0762], ["Ge", 0.1194, 0.3678, 0.0373], ["Si", 0.3871, 0.136, 0.0318], ["Ge", 0.122, 0.874, 0.0394], ["Si", 0.3769, 0.6234, 0.0397], ["Ge", 0.6032, 0.3585, 0.0366], ["Si", 0.8756, 0.1309, 0.038], ["Ge", 0.6179, 0.8712, 0.0357], ["Si", 0.8737, 0.6238, 0.0426], ["Si", 0.0211, 0.2239, 0.998], ["Ge", 0.239, 0.0059, 0.9988], ["Si", 0.0121, 0.7272, 0.0064], ["Ge", 0.2348, 0.514, 0.0008], ["Si", 0.4996, 0.2075, 0.9774], ["Ge", 0.7379, 0.0164, 0.9987], ["Si", 0.5071, 0.7253, 0.9993], ["Ge", 0.7244, 0.5185, 0.006], ["O", 0.2254, 0.2664, 0.7984], ["Ca", 0.8205, 0.7151, 0.7071], ["Ca", 0.2284, 0.6908, 0.48], ["O", 0.5679, 0.3483, 0.4834], ["O", 0.3681, 0.8773, 0.3882], ["Ca", 0.4423, 0.9532, 0.919], ["Ca", 0.4361, 0.2916, 0.7747], ["Ca", 0.2433, 0.7369, 0.9382], ["Ca", 0.1495, 0.9794, 0.8727], ["O", 0.4702, 0.448, 0.4074], ["O", 0.0157, 0.0301, 0.6647], ["O", 0.483, 0.9825, 0.6601], ["O", 0.8065, 0.5248, 0.563], ["Ca", 0.0453, 0.8328, 0.5327], ["O", 0.4137, 0.1489, 0.9454], ["Ca", 0.6762, 0.7258, 0.8615], ["Ca", 0.2164, 0.8028, 0.716], ["Ca", 0.7826, 0.2743, 0.4695], ["Ca", 0.5041, 0.6451, 0.7573], ["O", 0.419, 0.7765, 0.7197], ["O", 0.4285, 0.7175, 0.6018], ["O", 0.8308, 0.6645, 0.9012], ["Ca", 0.1811, 0.1598, 0.4663], ["O", 0.0984, 0.804, 0.9024], ["Ca", 0.3576, 0.3397, 0.5132], ["Ca", 0.9605, 0.5666, 0.943], ["O", 0.8622, 0.7419, 0.817], ["O", 0.7082, 0.6343, 0.751], ["O", 0.012, 0.7809, 0.7228], ["Ca", 0.901, 0.1605, 0.6364], ["O", 0.2843, 0.0245, 0.5883], ["O", 0.0463, 0.5203, 0.4128], ["Ca", 0.9948, 0.6861, 0.8649], ["O", 0.7598, 0.2585, 0.9016], ["O", 0.3472, 0.9562, 0.8646], ["Ca", 0.3331, 0.1913, 0.8522], ["O", 0.8025, 0.981, 0.9558], ["O", 0.3875, 0.4923, 0.7746], ["O", 0.2177, 0.7124, 0.4147], ["Ca", 0.9561, 0.985, 0.724], ["O", 0.3799, 0.3763, 0.8746], ["Ca", 0.5148, 0.9733, 0.8281], ["Ca", 0.9211, 0.3552, 0.5464], ["Ca", 0.9917, 0.7349, 0.4235], ["Ca", 0.3316, 0.9876, 0.5248], ["O", 0.992, 0.4824, 0.7685], ["O", 0.7304, 0.074, 0.6179], ["O", 0.9802, 0.2113, 0.4597], ["Ca", 0.8068, 0.0619, 0.562], ["O", 0.6097, 0.5235, 0.8803], ["O", 0.3382, 0.6477, 0.8906], ["Ca", 0.0234, 0.695, 0.7821], ["O", 0.7778, 0.7825, 0.4159], ["O", 0.9425, 0.0315, 0.8817], ["O", 0.2857, 0.7894, 0.5293], ["O", 0.17, 0.1864, 0.8886], ["O", 0.5406, 0.3376, 0.9596], ["Ca", 0.0135, 0.8294, 0.649], ["O", 0.3782, 0.1521, 0.4844], ["Ca", 0.9421, 0.0265, 0.4752], ["O", 0.9662, 0.1859, 0.5821], ["Ca", 0.6406, 0.3916, 0.5461], ["O", 0.8669, 0.381, 0.3883], ["O", 0.617, 0.6671, 0.5031], ["Ca", 0.4693, 0.5484, 0.926], ["O", 0.9757, 0.2766, 0.9593], ["O", 0.7935, 0.4786, 0.9642], ["O", 0.8746, 0.4402, 0.4906], ["O", 0.7576, 0.9093, 0.7216], ["Ca", 0.2975, 0.7644, 0.8404], ["Ca", 0.1962, 0.4687, 0.7844], ["O", 0.1175, 0.6333, 0.9875], ["O", 0.5295, 0.7494, 0.8128], ["Ca", 0.2339, 0.0248, 0.6574], ["O", 0.0142, 0.4709, 0.8935], ["Ca", 0.8283, 0.6212, 0.5075], ["Ca", 0.4307, 0.7816, 0.6574], ["Ca", 0.2109, 0.4919, 0.8772], ["Ca", 0.6767, 0.8691, 0.5005], ["O", 0.1605, 0.6091, 0.8265], ["O", 0.4316, 0.0825, 0.7795], ["Ca", 0.0024, 0.9414, 0.9387], ["Ca", 0.7016, 0.2078, 0.8246], ["O", 0.0375, 0.771, 0.5908], ["Ca", 0.4826, 0.7446, 0.5472], ["O", 0.1183, 0.0167, 0.5101], ["O", 0.2244, 0.8232, 0.6556], ["O", 0.8103, 0.7719, 0.6478], ["O", 0.4427, 0.7651, 0.9617], ["Ca", 0.5533, 0.2989, 0.8978], ["O", 0.1263, 0.1255, 0.9849], ["O", 0.1297, 0.8864, 0.8145], ["O", 0.2402, 0.9406, 0.9547], ["O", 0.526, 0.0395, 0.4118], ["O", 0.1327, 0.1099, 0.3902], ["O", 0.1542, 0.3059, 0.5162], ["Ca", 0.7126, 0.8255, 0.7801], ["Ca", 0.2685, 0.4949, 0.4135], ["O", 0.7243, 0.9913, 0.8217], ["O", 0.3236, 0.5149, 0.4719], ["O", 0.9642, 0.9571, 0.4149], ["Ca", 0.8019, 0.4567, 0.8815], ["Ca", 0.9724, 0.2448, 0.8881], ["O", 0.9374, 0.7706, 0.9708], ["Ca", 0.7893, 0.4856, 0.7855], ["O", 0.0218, 0.711, 0.4823], ["Ca", 0.7335, 0.0397, 0.8912], ["O", 0.5478, 0.139, 0.8635], ["O", 0.2696, 0.2806, 0.415], ["Ca", 0.4495, 0.98, 0.7247], ["O", 0.866, 0.331, 0.8309], ["Ca", 0.4956, 0.075, 0.5975], ["Ca", 0.2448, 0.8011, 0.5932], ["O", 0.486, 0.2538, 0.5588], ["Ca", 0.2374, 0.2591, 0.9392], ["O", 0.625, 0.6161, 0.3902], ["Ca", 0.9278, 0.9637, 0.8213], ["O", 0.7569, 0.2345, 0.5327], ["Ca", 0.5332, 0.5354, 0.4628], ["O", 0.2457, 0.0009, 0.7195], ["O", 0.6073, 0.368, 0.8002], ["O", 0.6242, 0.8695, 0.9015], ["Ca", 0.7383, 0.7748, 0.9441], ["O", 0.627, 0.1254, 0.9797], ["Ca", 0.4816, 0.2387, 0.4324], ["Ca", 0.7299, 0.0076, 0.415], ["O", 0.8379, 0.8535, 0.5368], ["Ca", 0.8396, 0.7111, 0.5898], ["Ca", 0.7652, 0.2797, 0.9605], ["Ca", 0.0475, 0.4012, 0.4684], ["O", 0.2746, 0.4754, 0.9554], ["Ca", 0.4839, 0.5027, 0.8337], ["Ca", 0.2074, 0.0555, 0.778], ["O", 0.7035, 0.2218, 0.4111], ["O", 0.9941, 0.0904, 0.7747], ["Ca", 0.694, 0.9398, 0.6617], ["O", 0.6188, 0.634, 0.9848], ["Ca", 0.143, 0.151, 0.5583], ["Ca", 0.5716, 0.1471, 0.5114], ["O", 0.5384, 0.9571, 0.5396], ["O", 0.7363, 0.0424, 0.4739], ["Ca", 0.009, 0.2823, 0.7914]]}, "definitions": "The barrier for holes is the channel's valence edge less the insulator's, and that for electrons is the insulator's conduction edge less the channel's. By our own rule, the glass's valence edge passes over one filled level for every 20 anions, which in oxides usually puts it 0.2 to 0.7 eV under the highest, and with nitrogen can put it further. Its conduction edge passes over up to as many empty levels that are spread over fewer than ten atoms.", "run_times": ["r²SCAN and HSE06 on the channel's crystal in our DFT code (8 atoms): 120 s on 16 vCPUs (Intel Xeon).", "melt, quench and vibrations of the glass with PET-MAD, 6 runs (112 atoms): 1,870 to 2,284 s each on 4 vCPUs (AMD EPYC).", "r²SCAN relaxation of the glass in our DFT code, 6 runs (112 atoms): 133 to 741 s each on 16 vCPUs (AMD EPYC).", "levels of the glass in our DFT code, once with HSE06 and twice with dielectric-dependent PBE0, 6 runs (112 atoms): 326 to 710 s each on 16 vCPUs (AMD EPYC, Intel Xeon).", "melt and quench of the insulator on the channel with PET-MAD, 10 runs (230 atoms): 826 to 1,241 s each on 16 vCPUs (AMD EPYC, Intel Xeon).", "r²SCAN relaxation of the stack in our DFT code, 10 runs (230 atoms): 203 to 537 s each on 16 vCPUs (Intel Xeon)."]}